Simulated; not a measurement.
{"formula": "Li3AgSe2", "space_group": "Ibam", "property": "Bader charges", "method": {"name": "r²SCAN, with Bader's analysis of the density", "program": "our DFT code", "known_error": "In our tests on over 100 crystals, our DFT code's and VASP's mean charges of an element differed by 0.01 e in the median, and by about 0.3 e at most, in perchlorates, where our DFT code's match a calculation with all the electrons."}, "notes": ["A Bader charge is not an oxidation state: in a salt it's usually smaller, and in an alloy it also counts how the atoms share the space.", "Our own script averages the atoms' charges, and gives any maximum of the density on a bond between two like atoms of a non-metal or metalloid to those atoms.", "The remaining notes are on the crystal's structure and ground state.", "r²SCAN puts Cu's and Ag's filled d levels too high, so such a compound's gap is typically 0.6 to 1.1 eV too narrow, and can close."], "values": {"mean_charges_e": {"Li": 0.89, "Ag": 0.15, "Se": -1.4}, "mean_basin_volumes_Å3": {"Li": 3.9, "Ag": 25.8, "Se": 40.6}}, "structure": {"cell": {"a": 6.165, "b": 12.195, "c": 6.303}, "sites": [["Li", "4a", 0, 0, 0.25], ["Li", "8g", 0, 0.2679, 0.25], ["Ag", "4d", 0.5, 0, 0], ["Se", "8j", 0.2107, 0.1397, 0]], "relaxed_in": "r²SCAN", "starting_structure": "a calculated one, made by putting other elements into a structure from the Materials Project or the Crystallography Open Database and relaxing it with the learned potential PET-OMat"}, "ground_state": {"method": "r²SCAN", "program": "our DFT code", "energy_above_hull_meV_per_atom": 18, "magnetic_order": "none"}, "run_times": {"this_property": ["Our DFT code, r²SCAN single point with Bader charges (12 atoms, 180 k-points): 22 s on 4 vCPUs (Intel Xeon)."]}}